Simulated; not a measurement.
{"material": "amorphous Si₈₃Ge₁₇ oxide", "family": "silicate glasses and oxynitrides", "design": {"base": "Si", "second": "Ge", "second_percent": 17, "third": null, "third_percent": 0, "fourth": null, "fourth_percent": 0, "nitrogen": 0}, "nominal_atomic_percent": {"Ge": 5.67, "O": 66.67, "Si": 27.67}, "method": "One cell of this glass, which learned potentials quenched from the melt and DFT then relaxed. One cell's values scatter about the glass's. Springs kept the hot anions from pairing. So fast a quench leaves more disorder than a real glass has, and the composition may really crystallise or unmix. VASP then calculated the cells in r²SCAN+rVV10 at one k-point, without spin. A cell counts as relaxed if no force is over 0.15 eV/Å. A learned potential proposes how the ions follow a strain or a field, and directions in which it slides are pinned. That can leave one cell's modulus a fifth too high. The moduli are Voigt's averages, an upper bound. Neighbours are counted within 1.32 times the cation's usual distance to its three nearest anions, and their means are over the cations. The mean bond length averages each kind of bond's median. The formation energy is from the elements' crystals and molecules, whose runs had their own cutoff and k-meshes, with no correction. The electrons' responses are plain r²SCAN's. The spectrum is of independent electrons on a finer mesh, with the empty bands raised by HSE06's shift. Tauc's line is fitted where α is 30,000 to 100,000 per cm, and no gap is given where it ends well below the cells' lowest transitions. The index is at 633 nm, from ε∞ in a finite field, with that spectrum's dispersion.", "check_against_measurements": {"summary": "Against measurements on dense films and bulk glasses of oxides and oxynitrides, this method's mean error, and its root-mean-square error in a change, were: density 1% low and 5% (45 cases); Young's modulus 18% low and 21% (29 cases); index 1% high and 3% (34 cases); dielectric constant κ 3% low and 37% (76 cases); Tauc gap 13% low and 23% (31 cases, and 1 with no value). Over amorphous materials of all sorts, they were 1% high and 2% for 50 bond lengths, and 1% high and 13% for 53 coordination numbers. No formation energy or thermal conductivity was compared.", "properties": {"density": {"bar": "met", "least_change_taken_as_resolved": "12%"}, "Young's modulus": {"bar": "missed, with an error in a change of 21% (23% among films), against a bar of 11% and 64% for predicting no change", "least_change_taken_as_resolved": "26%"}, "refractive index": {"bar": "missed, with an error in a change of 4.1% among films, against a bar of 3.5% and 19% for predicting no change", "least_change_taken_as_resolved": "7%"}, "dielectric constant κ": {"bar": "missed, with an error in a change of 37% (45% among films), against a bar of 15% and 90% for predicting no change", "least_change_taken_as_resolved": "57%"}, "Tauc gap": {"bar": "missed, with an error in a change of 23%, against a bar of 9% and 39% for predicting no change", "least_change_taken_as_resolved": "26%"}, "mean bond length": {"bar": "missed, with an error in a change of 2.7% among films, against a bar of 2% and 22% for predicting no change", "least_change_taken_as_resolved": "4%"}, "mean coordination number": {"bar": "missed, with an error in a change of 13% (15% among films), against a bar of 10% and 69% for predicting no change", "least_change_taken_as_resolved": "17%"}}}, "atoms_in_the_cell": {"Ge": 6, "O": 68, "Si": 28}, "density_g_per_cm3": 2.467, "youngs_modulus_gpa": 69.906, "mean_coordination": 4.029, "mean_bond_length_angstrom": 1.643, "formation_energy_ev_per_atom": -2.725, "static_dielectric_constant": 4.14, "refractive_index": 1.486, "tauc_gap_ev": 6.847, "bulk_modulus_gpa": 43.873, "shear_modulus_gpa": 28.315, "electronic_dielectric_constant": 2.182, "hse06_gap_between_levels_at_gamma_ev": 5.019, "failures": [], "structure_from_the_learned_potential": {"cubic_cell_side_angstrom": 11.616, "positions_angstrom": {"Ge": [[11.267, 6.833, 4.578], [8.071, 3.876, 2.393], [6.486, 9.238, 9.783], [3.896, 1.476, 4.481], [3.161, 10.479, 10.654], [10.265, 0.764, 8.896]], "O": [[2.878, 8.888, 11.299], [8.07, 4.237, 6.085], [9.965, 7.615, 10.752], [0.097, 9.507, 10.319], [4.035, 6.597, 0.458], [2.04, 5.221, 9.283], [9.458, 0.453, 1.13], [0.011, 10.748, 1.042], [4.927, 0.107, 4.629], [6.66, 10.097, 5.94], [3.917, 4.55, 2.055], [10.868, 0.376, 10.438], [10.883, 4.724, 8.057], [9.961, 10.331, 3.042], [3.908, 10.106, 6.396], [3.271, 4.636, 4.912], [2.164, 0.261, 7.369], [3.503, 4.523, 7.601], [6.889, 0.261, 0.427], [10.431, 3.284, 5.904], [9.208, 3.969, 3.673], [6.491, 4.5, 2.791], [6.635, 4.332, 10.934], [1.541, 9.405, 7.431], [6.77, 7.398, 5.937], [0.992, 5.895, 3.911], [9.875, 2.65, 9.145], [5.614, 1.868, 10.305], [4.507, 6.752, 7.269], [5.487, 2.727, 1.1], [7.658, 6.734, 11.411], [5.604, 3.821, 6.312], [1.146, 3.229, 3.864], [2.471, 1.009, 3.567], [5.363, 8.564, 10.923], [0.591, 1.061, 5.359], [11.376, 7.763, 8.446], [8.227, 2.146, 10.961], [0.647, 2.457, 7.617], [1.902, 5.004, 0.392], [7.303, 3.102, 8.364], [8.097, 8.681, 4.0], [11.496, 4.393, 10.589], [11.455, 1.004, 2.886], [8.524, 0.705, 8.747], [3.697, 7.01, 9.517], [8.857, 8.505, 1.436], [10.518, 7.748, 3.303], [7.909, 2.191, 2.025], [3.551, 10.293, 8.961], [8.975, 4.891, 9.979], [0.771, 6.951, 10.769], [4.362, 11.42, 11.483], [5.346, 9.032, 4.303], [6.794, 5.653, 7.901], [7.999, 9.26, 10.653], [1.752, 11.478, 10.814], [2.022, 6.838, 7.343], [10.024, 5.84, 5.306], [1.041, 4.597, 6.125], [4.894, 2.596, 3.634], [3.501, 2.31, 5.98], [6.18, 10.967, 9.621], [8.72, 4.678, 0.991], [0.153, 7.936, 5.815], [4.1, 4.091, 11.034], [6.527, 8.275, 8.359], [11.117, 0.166, 7.551]], "Si": [[0.28, 10.893, 11.082], [8.124, 1.252, 0.74], [5.167, 3.599, 2.44], [7.978, 5.167, 11.246], [6.904, 4.217, 7.183], [3.172, 6.056, 8.225], [10.359, 4.248, 9.495], [1.194, 5.392, 10.601], [0.982, 1.604, 3.883], [8.619, 8.047, 11.518], [5.454, 3.246, 11.184], [1.664, 4.592, 4.628], [5.761, 0.31, 10.867], [2.802, 10.384, 7.533], [3.489, 5.082, 0.583], [0.884, 7.933, 7.264], [6.062, 7.041, 7.385], [10.616, 11.465, 2.088], [9.343, 8.813, 2.96], [8.202, 2.211, 9.335], [9.404, 4.354, 5.224], [5.122, 10.301, 5.348], [0.808, 0.984, 6.937], [11.368, 7.957, 10.052], [11.582, 3.774, 6.941], [6.828, 8.718, 5.006], [3.975, 3.887, 6.225], [3.977, 7.718, 10.909]]}}, "structure_relaxed_by_dft": {"cubic_cell_side_angstrom": 11.586, "positions_angstrom": {"Ge": [[11.257, 6.823, 4.553], [8.064, 3.879, 2.38], [6.457, 9.229, 9.752], [3.894, 1.469, 4.463], [3.145, 10.453, 10.638], [10.231, 0.753, 8.86]], "O": [[2.851, 8.863, 11.283], [8.061, 4.253, 6.08], [9.925, 7.59, 10.716], [0.092, 9.481, 10.285], [4.015, 6.585, 0.486], [2.032, 5.18, 9.272], [9.431, 0.438, 1.126], [0.022, 10.718, 1.039], [4.922, 0.098, 4.621], [6.651, 10.053, 5.923], [3.891, 4.526, 2.072], [10.817, 0.375, 10.414], [10.863, 4.716, 8.034], [9.94, 10.301, 3.042], [3.912, 10.057, 6.387], [3.284, 4.629, 4.894], [2.187, 0.26, 7.353], [3.501, 4.506, 7.587], [6.859, 0.264, 0.437], [10.411, 3.268, 5.892], [9.198, 3.985, 3.662], [6.481, 4.506, 2.779], [6.604, 4.33, 10.893], [1.544, 9.38, 7.432], [6.754, 7.354, 5.922], [1.014, 5.893, 3.88], [9.847, 2.633, 9.113], [5.584, 1.87, 10.279], [4.484, 6.741, 7.261], [5.484, 2.727, 1.103], [7.614, 6.732, 11.363], [5.596, 3.799, 6.292], [1.157, 3.23, 3.835], [2.479, 1.008, 3.532], [5.338, 8.552, 10.895], [0.62, 1.073, 5.344], [11.321, 7.748, 8.407], [8.199, 2.141, 10.932], [0.665, 2.455, 7.609], [1.876, 4.995, 0.415], [7.272, 3.088, 8.342], [8.077, 8.641, 3.985], [11.451, 4.365, 10.571], [11.429, 1.007, 2.876], [8.485, 0.688, 8.715], [3.679, 6.974, 9.513], [8.826, 8.49, 1.427], [10.494, 7.719, 3.277], [7.907, 2.192, 2.028], [3.563, 10.249, 8.951], [8.939, 4.879, 9.932], [0.761, 6.927, 10.725], [4.34, 11.395, 11.477], [5.33, 8.987, 4.289], [6.762, 5.633, 7.907], [7.971, 9.258, 10.621], [1.738, 11.46, 10.755], [1.999, 6.807, 7.338], [10.031, 5.831, 5.307], [1.05, 4.589, 6.096], [4.915, 2.589, 3.642], [3.481, 2.3, 5.961], [6.151, 10.955, 9.593], [8.698, 4.681, 0.971], [0.17, 7.934, 5.782], [4.07, 4.089, 11.02], [6.508, 8.265, 8.328], [11.111, 0.158, 7.527]], "Si": [[0.271, 10.87, 11.046], [8.103, 1.246, 0.743], [5.162, 3.597, 2.445], [7.946, 5.165, 11.197], [6.889, 4.205, 7.169], [3.155, 6.03, 8.215], [10.324, 4.231, 9.464], [1.176, 5.364, 10.584], [0.991, 1.605, 3.86], [8.585, 8.036, 11.48], [5.428, 3.246, 11.157], [1.678, 4.589, 4.6], [5.733, 0.317, 10.848], [2.812, 10.351, 7.526], [3.463, 5.072, 0.606], [0.874, 7.917, 7.244], [6.043, 7.018, 7.373], [10.594, 11.434, 2.083], [9.321, 8.789, 2.946], [8.169, 2.192, 9.307], [9.393, 4.35, 5.217], [5.113, 10.26, 5.331], [0.83, 0.984, 6.923], [11.326, 7.936, 10.015], [11.567, 3.766, 6.922], [6.812, 8.673, 4.991], [3.97, 3.871, 6.209], [3.955, 7.699, 10.898]]}}, "run_times": ["melt and quench on the learned potential PET-MAD-S 1.6 (with VASP's single points, to correct its pressure), 6 runs (99 to 102 atoms): 3,957 to 9,775 s each on 4 vCPUs (AMD EPYC, Intel Xeon).", "r²SCAN+rVV10 relaxation in VASP, 6 runs (99 to 102 atoms): 420 to 980 s each on 16 vCPUs (AMD EPYC, Intel Xeon).", "r²SCAN response to a field in VASP, 4 runs (99 to 102 atoms): 1,135 to 2,369 s each on 16 vCPUs (AMD EPYC, Intel Xeon).", "r²SCAN+rVV10 force constants in VASP, 4 runs (99 to 102 atoms): 794 to 1,483 s each on 16 vCPUs (AMD EPYC, Intel Xeon).", "r²SCAN+rVV10 elastic constants in VASP, 6 runs (99 to 102 atoms): 1,588 to 2,518 s each on 16 vCPUs (AMD EPYC).", "HSE06 levels in VASP, 4 runs (99 to 102 atoms): 209 to 382 s each on 16 vCPUs (AMD EPYC).", "r²SCAN optical spectrum in VASP, 4 runs (99 to 102 atoms): 444 to 1,256 s each on 16 vCPUs (AMD EPYC, Intel Xeon).", "r²SCAN response to a field in VASP (again, by damped steps, as the Born charges had missed their sum rule), 2 runs (99 to 102 atoms): 1,109 to 1,747 s each on 16 vCPUs (AMD EPYC, Intel Xeon)."]}